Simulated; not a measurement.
{"formula": "ZrZn11", "space_group": "I4_1/amd", "property": "plasma frequency and Fermi velocity", "method": {"name": "r²SCAN", "program": "The DFT code and BoltzTraP2 26.3.1", "known_error": "In our tests on 28 metals, its plasma frequencies missed the measured ones by 13% in the median and were mostly too high, most of all in the magnets Fe and FeSn, at 1.7 and 2.6 times the measured."}, "notes": ["BoltzTraP2 interpolated the bands from 1060 irreducible k-points. The sums over the Fermi surface are at 300 K, without spin–orbit coupling. The plasma frequency is Drude's, unscreened. All electrons are taken to have one mean free path λ, which isn't calculated. Correlations that make electrons heavier are left out."], "structure": {"origin_choice": 2, "cell": {"a": 10.289, "c": 6.653}, "sites": [["Zr", "4a", 0, 0.75, 0.125], ["Zn", "4b", 0, 0.25, 0.375], ["Zn", "8d", 0, 0, 0.5], ["Zn", "32i", 0.1205, 0.0464, 0.1739]], "relaxed_in": "r²SCAN", "starting_structure": "a calculated one from the Alexandria database"}, "values": {"plasma_frequency_eV": 3.51, "rms_fermi_velocity_1e5_m_per_s": 5.26, "resistivity_times_mean_free_path_1e-16_ohm_m2": 22.8, "lowest_plasma_frequency_eV": 3.37, "highest_plasma_frequency_eV": 3.77, "resistivity_times_mean_free_path_along_best_axis_1e-16_ohm_m2": 19.4, "resistivity_times_mean_free_path_along_worst_axis_1e-16_ohm_m2": 25.1}, "ground_state": {"method": "r²SCAN", "program": "dft", "energy_above_hull_meV_per_atom": 45, "magnetic_order": "none"}, "notes_on_the_results": {"notes": ["The plasma frequency is 3.37 eV in the ab plane and 3.77 along c, with a root mean square of 3.51. On their own k-mesh, these sums have 0.25 states per eV and atom at the Fermi level.", "The resistivity times λ is 25.1 × 10⁻¹⁶ Ω m² in the ab plane and 19.4 along c, with a harmonic mean of 22.8."]}, "run_times": {"this_property": ["r²SCAN single point with band energies, 9 runs (24 atoms, 160 k-points): from 10 s (bands at 36 k-points) to 3.9 min (bands at 1,060 k-points) on 16 vCPUs, summing to 9.5 min.", "BoltzTraP2, band interpolation and Boltzmann transport, 5 runs (24 atoms, 7 bands): from 4 s (36 irreducible k-points) to 12 s (1,060 irreducible k-points) on 4 vCPUs (Intel Xeon), summing to 33 s.", "Together these used 2.6 vCPU-hours."]}}